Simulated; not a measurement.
{"formula": "V2O5", "space_group": "Pmmn", "property": "electronic permittivity and Born charges", "method": {"name": "HSE06 perturbation theory, with the ions held, on the structure from r²SCAN+rVV10", "program": "dft", "known_error": "In our tests of HSE06 on 19 crystals without moments, the electronic permittivity was typically 2% from the measured one, and at worst 35% too low."}, "notes": ["The indices and the reflectance, at normal incidence, hold well below the gap and above the vibrations, and the polarisability is by Clausius and Mossotti's relation. A single permittivity is a mean over directions, and the single index and the reflectance follow from the mean electronic permittivity. The principal indices are listed lowest first, and the birefringence is their spread.", "Tensors have x along a and y in the plane of a and b, and a Born tensor is that of the atom at its site's listed position, with a row for each direction of the field. An element's sites are numbered in the structure's order.", "The structure's stability wasn't tested in HSE06.", "The remaining notes are on the crystal's structure and ground state.", "A real form can lie above another if it is made at high pressure or temperature. DFT can also misrank two forms, as r²SCAN puts rutile above anatase, and hcp Co above bcc.", "In our tests on thirteen oxides of pentavalent V, the gap in r²SCAN was from 13% narrower than the measured one to 30% wider, and more often wider."], "caution": "The crystal's structure or ground state is in some doubt; see the notes after the results.", "values": {"electronic_permittivity": 4.73, "refractive_index": 2.18, "principal_refractive_indices": [1.928, 2.238, 2.338], "birefringence": 0.411, "reflectance_below_the_gap": 0.137, "electronic_polarisability_Å3_per_formula_unit": 11.4, "electronic_permittivity_tensor": [[5.01, 0, 0], [0, 5.47, 0], [0, 0, 3.72]], "born_charges_e": [{"site": "V", "mean": 5.56, "tensor": [[6.17, 0, 0], [0, 6.74, -0.61], [0, -0.1, 3.78]]}, {"site": "O1", "mean": -2.97, "tensor": [[-0.97, 0, 0], [0, -7.17, 0], [0, 0, -0.79]]}, {"site": "O2", "mean": -1.23, "tensor": [[-0.59, 0, 0], [0, -0.6, 0.28], [0, 0.1, -2.5]]}, {"site": "O3", "mean": -2.85, "tensor": [[-5.1, 0, 0], [0, -2.56, 0.64], [0, 0.32, -0.89]]}]}, "measured": ["Measured: electronic permittivity 4.", "Measured: refractive index 2.42."], "structure": {"origin_choice": 2, "cell": {"a": 3.535, "b": 11.564, "c": 4.222}, "sites": [["V", "4e", 0.25, 0.1018, 0.1118], ["O", "2a", 0.25, 0.25, 0.0064], ["O", "4e", 0.25, 0.1032, 0.4852], ["O", "4e", 0.25, 0.5687, 0.9962]], "relaxed_in": "r²SCAN+rVV10", "starting_structure": "a calculated one from the Materials Project"}, "ground_state": {"method": "r²SCAN+rVV10", "program": "dft", "energy_above_hull_meV_per_atom": 13, "magnetic_order": "none"}, "notes_on_the_results": {"notes": ["The remaining notes are on the crystal's structure and ground state.", "The crystal's relaxation began in space group Pnma with 28 atoms in the primitive cell, and ended within 0.03 Å of the higher symmetry of space group Pmmn.", "The crystal lies 13 meV per atom above another structure of this formula, one from our own calculations in space group P4/n."]}, "run_times": {"this_property": ["HSE06 single point (14 atoms, 24 k-points): 8 s on 16 vCPUs (AMD EPYC).", "HSE06 DFPT permittivity and Born charges with their ground state (14 atoms, 24 k-points, further k-points of its own for the field's response): 44 s on 16 vCPUs (AMD EPYC).", "Together these used 14 vCPU-minutes."]}}